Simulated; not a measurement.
{"formula": "La3FeInS7", "space_group": "P6_3", "property": "surface energy and band edges", "of": {"face": "(1 0 -1 1)", "terminations": ["half a plane of S, with half a plane of S at 0.19 Å and Fe at 0.73 Å beneath it as cut", "InS, with half a plane of S at 0.31 Å, half a plane of S at 0.40 Å and La at 0.64 Å beneath it as cut"]}, "method": {"name": "r²SCAN on a slab", "program": "dft"}, "notes": ["Those differ slightly, which adds to the error of any difference between the runs, and can by itself fail a check.", "The cut isn't flat, but goes round some atoms.", "The slab's two sides differ, so its energy and stress are their means, and any pair of numbers is in the order of the terminations.", "The slab is bare and stoichiometric. A learned potential (PET-OMat) chose its cut.", "The remaining notes are on the crystal's structure and ground state.", "r²SCAN can choose the wrong magnetic order, or give one to a crystal that really has none."], "caution": "Some of these results are doubtful; see the notes after them.", "structure": {"cell": {"a": 10.179, "c": 6.337}, "sites": [["La", "6c", 0.1497, 0.3737, 0], ["Fe", "2a", 0, 0, 0.3109], ["In", "2b", "1/3", "2/3", 0.4275], ["S", "2b", "1/3", "2/3", 0.8067], ["S", "6c", 0.0829, 0.5683, 0.2613], ["S", "6c", 0.0939, 0.2268, 0.5722]], "relaxed_in": "r²SCAN", "starting_structure": "a measured one from the Crystallography Open Database", "slab": {"atoms": 192, "thickness_A": 20.6, "surface_cell": {"a": 11.95, "b": 18.82, "gamma": 79.9}}}, "values": {"mean_surface_energy_J_per_m2": null, "ionisation_energy_eV": null, "electron_affinity_eV": null}, "ground_state": {"method": "r²SCAN", "program": "dft", "energy_above_hull_meV_per_atom": 13, "magnetic_order": "antiferromagnetic", "kind_of_order_is_decided_in_this_method": false}, "notes_on_the_results": {"notes": ["As cut, the slab has an electric field inside, from a polar cut or from charge that passes between its sides, and it wasn't relaxed. Another termination of this face needn't have one. Such a field tilts a slab's levels, and makes its energy depend on its thickness. So its figures are unreliable, and none is given as a value.", "The cut breaks 7.2 La–S (2.87 to 3.12 Å), 2.7 Fe–S (2.50 to 2.61 Å) and 1.8 In–S (2.40 Å) bonds per nm², besides 3.6 La–S (3.84 to 3.88 Å) and 1.8 La–Fe (3.48 Å) contacts, for the two new faces together.", "The remaining notes are on the crystal's structure and ground state.", "The magnetic order is undecided, since the states that were compared may fill their orbitals differently.", "A distortion to a lower symmetry strains the crystal by up to 0.6% and shifts atoms by up to 0.04 Å, which is averaged out in the structure that is given.", "Without a U, the gap in r²SCAN of a compound with moments on an open d shell can be several times too narrow."], "on_the_method": {"known_error": "None applies, since it gives no value."}}, "run_times": {"this_property": ["The learned potential PET-OMat, first guess at the structure, which DFT may not use (48 atoms): 11 s on 4 vCPUs (Intel Xeon).", "The learned potential PET-OMat, screening and relaxations of candidate slabs, 7 runs: from 8 s (at most 96 atoms) to 9.5 min (at most 200 atoms, 7 faces) on 16 vCPUs, summing to 26 min.", "r²SCAN single point, 6 runs (spin-polarised, cell with vacuum): from 12 min (240 atoms, 4 k-points) to 69 min (192 atoms, 15 k-points) on 32 vCPUs, summing to 2.9 h.", "r²SCAN single point, 5 runs (48 atoms, spin-polarised): from 1.8 min (36 k-points) to 2.9 min (15 k-points, cell with vacuum) on 16 vCPUs (AMD EPYC), summing to 12 min.", "r²SCAN single point, out of memory, 2 runs (240 atoms, 16 k-points, spin-polarised, cell with vacuum): 24 to 25 s each on 16 vCPUs (AMD EPYC).", "r²SCAN relaxation in a fixed cell, 2 runs (48 atoms, 12 k-points, spin-polarised, cell with vacuum): 3.2 min (6 steps) and 3.9 min (5 steps) on 16 vCPUs (AMD EPYC).", "r²SCAN relaxation in a fixed cell (96 atoms, 12 k-points, spin-polarised, cell with vacuum, 6 steps): 4.1 h on 16 vCPUs (AMD EPYC).", "r²SCAN single point (96 atoms, 15 k-points, spin-polarised, cell with vacuum): 2.3 h on 16 vCPUs (AMD EPYC).", "r²SCAN single point (48 atoms, 195 k-points, spin-polarised): 54 min on 32 vCPUs (AMD EPYC).", "r²SCAN single point with band energies (96 atoms, 15 k-points, bands at 17 k-points, spin-polarised, cell with vacuum): 15 min on 16 vCPUs (AMD EPYC).", "r²SCAN single point with band energies (144 atoms, 24 k-points, bands at 14 k-points, spin-polarised, cell with vacuum): 29 min on 32 vCPUs (Intel Xeon).", "HSE06 single point with band energies (24 atoms, 12 k-points, bands at 1 k-point, spin-polarised): 80 s on 32 vCPUs (AMD EPYC).", "r²SCAN single point with band energies, 2 runs (24 atoms, bands at 1 k-point, spin-polarised): 35 s (12 k-points) and 71 s (45 k-points) on 16 vCPUs (AMD EPYC).", "r²SCAN single point, 6 runs (spin-polarised): from 62 s (48 atoms, 6 k-points, cell with vacuum) to 13 min (144 atoms, 6 k-points, cell with vacuum) on 16 vCPUs (AMD EPYC), summing to 33 min.", "r²SCAN single point, 4 runs (spin-polarised): from 7.9 min (48 atoms, 264 k-points) to 34 min (144 atoms, 24 k-points, cell with vacuum) on 32 vCPUs, summing to 86 min.", "HSE06 single point (48 atoms, 6 k-points, spin-polarised, cell with vacuum): 9.9 min on 16 vCPUs (AMD EPYC).", "HSE06 single point (96 atoms, 4 k-points, spin-polarised, cell with vacuum): 25 min on 32 vCPUs (Intel Xeon).", "r²SCAN relaxation in a fixed cell, with its SCF unconverged, 2 runs (96 atoms, 12 k-points, spin-polarised, cell with vacuum, 1 step): 6.6 to 12 h each on 16 vCPUs (AMD EPYC).", "r²SCAN relaxation in a fixed cell, out of memory (96 atoms, 12 k-points, spin-polarised, cell with vacuum): 10 s on 32 vCPUs (AMD EPYC).", "r²SCAN relaxation in a fixed cell (96 atoms, 6 k-points, spin-polarised, cell with vacuum, 7 steps): 9.6 min on 16 vCPUs (AMD EPYC).", "r²SCAN relaxation in a fixed cell, 2 runs (144 atoms, spin-polarised, cell with vacuum): 14 min (6 k-points, 8 steps) and 21 min (12 k-points, 5 steps) on 32 vCPUs.", "Together these used 649 vCPU-hours.", "These runs were for 8 cuts of its faces together."]}}